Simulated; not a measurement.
{"formula": "WAl4", "space_group": "Cm", "property": "relaxed structure and ground state", "method": {"name": "vdW-DF-cx", "program": "VASP 6.6.1", "in_general": "The crystal is relaxed with density functional theory in VASP, a plane-wave PAW code, using vdW-DF-cx, a nonlocal van der Waals functional, with spin. DFT starts from a learned potential's guess (PET-MAD or PET-OMat) where that lies near the starting structure, and from the starting structure too where the guess goes far. A few collinear magnetic orders are tried wherever a moment survives, and the relaxation keeps the starting symmetry unless such an order lowers it. All this is at 0 K, for perfectly ordered crystals, without zero-point energy, spin–orbit coupling or a Hubbard U. VASP gives the energies, forces and stresses, and our own optimiser moves the atoms and the cell, with the stress corrected for the finite cutoff."}, "values": {"volume_Å3_per_atom": 15.96, "density_g_per_cm3": 6.07, "formation_energy_eV_per_atom": -0.136, "band_gap_eV": 0.0, "magnetic_order": "none"}, "structure": {"cell": {"a": 5.256, "b": 17.729, "c": 5.217, "beta": 100}, "sites": [["W", "2a", 0, 0, 0], ["W", "4b", 0.1619, 0.3634, 0.6631], ["Al", "2a", 0.4869, 0, 0.8409], ["Al", "2a", 0.8453, 0, 0.4808], ["Al", "4b", 0.1762, 0.1183, 0.7772], ["Al", "4b", 0.3055, 0.2349, 0.411], ["Al", "4b", 0.311, 0.3763, 0.1862], ["Al", "4b", 0.3328, 0.0771, 0.3051], ["Al", "4b", 0.468, 0.2498, 0.9218]], "relaxed_in": "vdW-DF-cx", "starting_structure": "a calculated one from the Materials Project", "before_relaxation": {"space_group": "Cm", "cell": {"a": 5.238, "b": 17.684, "c": 5.199, "beta": 99.7}, "sites": [["W", "2a", 0, 0, 0], ["W", "4b", 0.1607, 0.3634, 0.6632], ["Al", "2a", 0.486, 0, 0.8409], ["Al", "2a", 0.8436, 0, 0.4792], ["Al", "4b", 0.1753, 0.1183, 0.7773], ["Al", "4b", 0.2987, 0.2342, 0.4128], ["Al", "4b", 0.3148, 0.3754, 0.1868], ["Al", "4b", 0.3345, 0.077, 0.3039], ["Al", "4b", 0.4672, 0.2497, 0.9216]]}}, "notes_on_the_results": {"notes": ["Relaxed WAl₄: space group Cm, 15 atoms in the primitive cell, 15.96 Å³ per atom, 6.07 g/cm³", "Neighbours: W1 has 10 Al at 2.55 to 2.82 Å and 2 W at 3.32 Å. W2 has 11 Al at 2.54 to 2.83 Å and 1 W at 3.32 Å. Al1 and Al2 have 9 Al at 2.64 to 3.18 Å and 4 W at 2.68 to 2.83 Å. Al3 has 3 W (1 at 2.64, 1 at 2.68 and 1 at 2.74 Å) and 8 Al at 2.64 to 3.11 Å. Al4 has 9 Al at 2.67 to 3.31 Å and 2 W at 2.73 and 2.80 Å. Al5 has 3 W (1 at 2.66, 1 at 2.71 and 1 at 2.75 Å) and 10 Al at 2.67 to 3.34 Å. Al6 has 2 W at 2.54 and 2.55 Å and 10 Al at 2.73 to 3.18 Å [distorted icosahedron]. Al7 has 9 Al at 2.63 to 3.05 Å and 2 W at 2.71 and 2.78 Å.", "Formation energy: −0.136 eV per atom, from bcc W (space group Im-3m) and fcc Al (space group Fm-3m).", "Magnetism: no moments survive from a start with parallel spins.", "Band gap (vdW-DF-cx): none, so it is a metal. The density of states at the Fermi level, averaged over about 0.1 eV, is 0.37 per eV per atom."]}, "run_times": {"this_calculation": ["VASP, vdW-DF-cx single point, 2 runs (15 atoms): 27 s (20 k-points, spin-polarised, light settings) and 75 s (224 k-points) on 32 vCPUs (AMD EPYC).", "The learned potential PET-OMat, finite-difference Hessian to precondition DFT's relaxation (15 atoms): 12 s on 4 vCPUs (AMD EPYC).", "VASP, vdW-DF-cx relaxation (15 atoms, 108 k-points, 6 steps): 4.8 min on 32 vCPUs (AMD EPYC).", "VASP, vdW-DF-cx single point with band energies (15 atoms, 224 k-points, bands at 172 k-points): 11 min on 32 vCPUs (AMD EPYC).", "Together these used 9.1 vCPU-hours."]}}